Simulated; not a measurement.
{"formula": "VNi6Pt5", "space_group": "Immm", "property": "magnetic ground state among collinear orders", "method": {"name": "r²SCAN", "program": "dft", "known_error": "On metals of V to Ni other than oxides and halides in our tests, it told rightly whether a magnet has a net moment or is an antiferromagnet in 82 of 96, made strong magnets' net moments 14% too large on average, and gave moments to 13 of 22 that have no magnetic order. Its competing phases and elements may have used any of our builds. Put on one zero, their energies agreed within 0.13 meV per atom in nine of ten, but about one magnetic run in fifty ended in another state."}, "notes": ["The moments are spins alone, and a site's is that within a sphere whose radius is about 0.4 of its atom's shortest bond.", "A label such as Ni1 counts that element's sites, in the structure's order.", "The values with spin–orbit coupling rest on a further run, with no atom moved and the spins started along c. All the others leave it out.", "Moments that are too large can reverse the polarisation's sign, as they do in iron.", "In our tests r²SCAN made most magnetic metals' net moments too large, a few by over half. A weak moment can be several times too large, and even a large one may not be real."], "caution": "Some of these results are doubtful; see the notes after them.", "structure": {"cell": {"a": 3.775, "b": 7.173, "c": 11.382}, "sites": [["V", "2a", 0, 0, 0], ["Ni", "4h", 0, 0.2519, 0.5], ["Ni", "8l", 0, 0.2483, 0.1655], ["Pt", "2d", 0.5, 0, 0.5], ["Pt", "4i", 0, 0, 0.3331], ["Pt", "4j", 0.5, 0, 0.1584]], "relaxed_in": "r²SCAN", "starting_structure": "a calculated one from the Alexandria database"}, "values": {"magnetic_order": "ferrimagnetic", "kind_of_order_is_decided_in_this_method": true, "net_moment_μB_per_formula_unit": 3.51, "magnetisation_T": 0.27, "site_moments_μB": {"V": -1.19, "Ni1": 0.68, "Ni2": 0.64, "Pt1": 0.32, "Pt2": 0.29, "Pt3": 0.2}, "spin_polarisation_at_fermi_level_percent": -53, "with_spin_orbit": {"sizes_of_spin_moments_μB": {"V": 1.11, "Ni": 0.59, "Pt": 0.24}, "net_spin_moment_μB_per_formula_unit": 3.16}, "without_it_on_the_same_k_points": {"sizes_of_spin_moments_μB": {"V": 1.19, "Ni": 0.63, "Pt": {"from": 0.2, "to": 0.31}}, "net_spin_moment_μB_per_formula_unit": 3.34}, "list_of_orders": [{"order": "the ground state's order (spins opposed in all of the Ni2–V pairs at 2.59 Å, all of the Ni1–V pairs at 2.59 Å, none of the Ni1–Ni2 pairs at 2.67 Å and none of the Ni2–Ni2 pairs at 2.70 Å)", "energy_meV_per_magnetic_atom": 0}, {"order": "spins opposed in all of the Ni1–Ni2 pairs at 2.67 Å and all of the Ni2–Ni2 pairs at 2.70 Å (no moment on V)", "energy_meV_per_magnetic_atom": 19.9}, {"order": "spins opposed in all of the Ni2–V pairs at 2.59 Å, all of the Ni1–V pairs at 2.59 Å, none of the Ni1–Ni2 pairs at 2.67 Å and all of the Ni2–Ni2 pairs at 2.70 Å (0.9 μB on V and 0.4 to 0.7 μB on Ni)", "energy_meV_per_magnetic_atom": 20}]}, "ground_state": {"method": "r²SCAN", "program": "dft", "energy_above_hull_meV_per_atom": 57}, "notes_on_the_results": {"notes": ["By their coarse meshes of k-points, the list's energies can be several meV off.", "The polarisation is averaged over about 0.1 eV, and is negative since it favours the minority spin.", "Spins are opposed in all of the Ni2–V pairs at 2.59 Å and in all of the Ni1–V pairs at 2.59 Å.", "This is the lowest state found from 33 collinear starts. The list's distances and energies, per V or Ni atom, are from rougher runs with fewer k-points, on the structure relaxed from parallel spins. Some spins of a parallel start turned over by themselves, so there is no relaxed parallel state to compare with. One of the rougher runs did end with its spins parallel (0.1 μB on V and 0.2 to 0.6 μB on Ni), at +23 on the list's scale. The list leaves out further states, from +22 up."]}}